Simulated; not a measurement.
{"formula": "Fe3Al3Si2", "space_group": "P-1", "property": "relaxed structure and formation energy", "method": {"name": "r²SCAN", "program": "dft", "known_error": "On magnetic metals in our tests, it missed measured formation enthalpies by 0.08 eV per atom and volumes by 2% on average. Its competing phases and elements may have used one too. Put on one zero, their energies agreed within 0.13 meV per atom in nine of ten, but about one magnetic run in fifty ended in another state."}, "notes": ["A learned potential took the relaxation's first steps, and DFT finished it. No distortion of lower symmetry was looked for, except any that an order of spins or orbitals brings, so the crystal may be unstable against one.", "The hull is built from a list of measured and predicted phases of these elements, in the same method. Most of those were relaxed by a learned potential and then loosely by DFT, which in a few left the potential's cell as it was.", "In our tests the cohesive energies of 22 transition metals missed by 0.4 eV per atom on average, and a compound carries its elements' errors in proportion.", "The states at the Fermi level are averaged over about 0.1 eV.", "A label such as Fe1 counts that element's sites, in the structure's order.", "The formation energy is relative to ferromagnetic bcc Fe, fcc Al and diamond Si.", "Our list of phases has no other structure of this formula, so none was compared.", "r²SCAN puts the magnetic metals Cr, Fe and Co too low in energy beside many of their compounds, so one that has been made can seem unstable, most of all where that element is among its competing phases. In our tests, the formation energies of CoSb, Co₂P, Zr₂Co, HfCo₂, FeGe, FeSi and Cr₃Si lay about 0.1 to 0.2 eV per atom above measured ones, but those of Pt's alloys with Cr or Fe (CrPt₃, FePt, FePt₃ and Fe₃Pt) lay about as far below.", "r²SCAN can give a metal moments that are too large, or that the real one lacks, and can choose the wrong order."], "values": {"formation_energy_eV_per_atom": -0.183, "energy_above_hull_meV_per_atom": 95, "cohesive_energy_eV_per_atom": 4.45, "band_gap_eV": 0.0, "states_at_fermi_level_per_eV_per_atom": 0.33, "unenhanced_sommerfeld_coefficient_mJ_per_K2_per_mol_of_atoms": 0.77, "density_g_per_cm3": 5.07, "volume_Å3_per_atom": 12.48, "magnetic_order": "antiferromagnetic", "kind_of_order_is_decided_in_this_method": true, "net_moment_μB_per_formula_unit": 0.0, "dimensions_of_bonding": 3, "is_polar": false, "nearest_neighbours_Å": {"Fe–Si": 2.25, "Fe–Al": 2.4}, "neighbours": {"Fe1": "2 Si at 2.37 and 2.46 Å, 3 Fe (1 at 2.40, 1 at 2.60 and 1 at 2.84 Å) and 6 Al at 2.42 to 2.71 Å", "Fe2": "5 Si at 2.25 to 2.55 Å, 3 Al (1 at 2.47 and 2 at 2.48 Å) and 4 Fe at 2.69 to 2.89 Å", "Fe3": "2 Si at 2.30 and 2.37 Å, 6 Al at 2.40 to 2.68 Å and 3 Fe (1 at 2.60, 1 at 2.77 and 1 at 2.89 Å)", "Al1": "6 Fe at 2.41 to 2.68 Å, 2 Si at 2.58 and 2.59 Å and 4 Al at 2.63 to 2.83 Å", "Al2": "4 Fe at 2.40 to 2.71 Å, 3 Al (1 at 2.53, 1 at 2.58 and 1 at 2.63 Å) and 3 Si (1 at 2.73, 1 at 2.82 and 1 at 2.84 Å)", "Al3": "5 Fe at 2.42 to 2.52 Å, 2 Al at 2.71 and 2.81 Å and 4 Si at 2.81 to 3.02 Å", "Si1": "5 Fe at 2.36 to 2.46 Å, 1 Si at 2.51 Å and 4 Al at 2.73 to 3.02 Å", "Si2": "4 Fe at 2.25 to 2.55 Å, 2 Si at 2.43 and 2.51 Å and 5 Al at 2.58 to 2.99 Å"}, "lowest_mixture_of_other_formulas": [{"formula": "Fe3Al2Si3", "space_group": "P-1", "share_of_atoms": 0.538, "formation_energy_eV_per_atom": -0.291, "structure_is_from": "the Materials Project"}, {"formula": "FeAl2", "space_group": "I4/mmm", "share_of_atoms": 0.346, "formation_energy_eV_per_atom": -0.251, "structure_is_by_analogy": true}, {"formula": "Fe6AlSi5", "space_group": "Immm", "share_of_atoms": 0.115, "formation_energy_eV_per_atom": -0.302, "structure_is_by_analogy": true}], "energy_above_that_mixture_meV_per_atom": 95}, "structure": {"cell": {"a": 4.656, "b": 6.196, "c": 7.367, "alpha": 103.99, "beta": 99.92, "gamma": 97.73}, "sites": [["Fe", "2i", 0.0701, 0.3286, 0.4204], ["Fe", "2i", 0.1384, 0.3382, 0.0468], ["Fe", "2i", 0.2745, 0.9917, 0.2325], ["Al", "2i", 0.2183, 0.9564, 0.891], ["Al", "2i", 0.2813, 0.0531, 0.5704], ["Al", "2i", 0.4572, 0.6165, 0.6712], ["Si", "2i", 0.0465, 0.6459, 0.2747], ["Si", "2i", 0.4138, 0.6735, 0.0653]], "relaxed_in": "r²SCAN", "before_relaxation": {"source": "a calculated one from the Alexandria database", "space_group": "P-1", "cell": {"a": 4.706, "b": 6.194, "c": 7.401, "alpha": 102.74, "beta": 100.94, "gamma": 98.55}, "sites": [["Fe", "2i", 0.0629, 0.329, 0.42], ["Fe", "2i", 0.1404, 0.3381, 0.0479], ["Fe", "2i", 0.2907, 0.9899, 0.2255], ["Al", "2i", 0.2112, 0.9581, 0.8839], ["Al", "2i", 0.2831, 0.0563, 0.5613], ["Al", "2i", 0.46, 0.6135, 0.666], ["Si", "2i", 0.0507, 0.6486, 0.2752], ["Si", "2i", 0.42, 0.6745, 0.0659]]}}, "run_times": {"relaxation_and_ground_state": ["The learned potential PET-OMat, first guess at the structure, which DFT may not use (16 atoms): 8 s on 4 vCPUs (Intel Xeon).", "r²SCAN single point, 6 runs (spin-polarised): from 3 s (16 atoms, 60 k-points) to 7 s (32 atoms, 270 k-points) on one H100 GPU, summing to 26 s.", "r²SCAN single point, 11 runs (light settings): from 7 s (16 atoms, 264 k-points) to 2.5 min (32 atoms, 135 k-points, spin-polarised) on 16 vCPUs, summing to 9.7 min.", "r²SCAN single point, 12 runs (16 atoms, spin-polarised): from 39 s (270 k-points, light settings) to 5.0 min (462 k-points) on 4 vCPUs, summing to 22 min.", "r²SCAN relaxation, 3 runs (spin-polarised): from 67 s (16 atoms, 200 k-points, 7 steps) to 1.8 min (32 atoms, 100 k-points, 7 steps) on 16 vCPUs, summing to 4.2 min.", "r²SCAN relaxation (32 atoms, 120 k-points, spin-polarised, 7 steps): 7 s on one H100 GPU.", "r²SCAN single point, 23 runs (spin-polarised): from 55 s (16 atoms, 264 k-points, light settings) to 8.7 min (32 atoms, 144 k-points, light settings) on 16 vCPUs, summing to 81 min.", "r²SCAN single point, 6 runs (16 atoms, 264 k-points, spin-polarised, light settings): 2.8 to 19 min each on 4 vCPUs, summing to 60 min.", "r²SCAN single point, 8 runs (spin-polarised): from 14 s (16 atoms, 264 k-points, light settings) to 2.6 min (32 atoms, 144 k-points, light settings) on one H100 GPU, summing to 6.6 min.", "r²SCAN single point, with its SCF unconverged, 4 runs (16 atoms, 264 k-points, spin-polarised, light settings): 17 to 34 min each on 4 vCPUs (Intel Xeon), summing to 96 min.", "r²SCAN relaxation (16 atoms, 200 k-points, spin-polarised, 12 steps): 86 s on one H100 GPU.", "r²SCAN single point with band energies (32 atoms, 270 k-points, bands at 301 k-points, spin-polarised): 9 s on one H100 GPU.", "Together these used 37 vCPU-hours and 8.7 min of an H100."]}}